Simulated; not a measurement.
{"formula": "Ru2GeP", "space_group": "P2_1/c", "property": "Mössbauer parameters", "of": {"nucleus": "99Ru"}, "method": {"name": "r²SCAN", "program": "dft", "known_error": "In our tests its isomer shifts missed 11 measured ones by 0.06 mm/s on average, of a range of 1.9."}, "notes": ["The parameters are for atoms at rest. Velocities are for the γ ray of 89.4 keV. The coupling is eQVzz, for the excited level's tabulated quadrupole moment Q of +231 mb (Stone, IAEA, INDC(NDS)-0833, 2021). A site's number counts its element's sites in the structure's order.", "The isomer shift is against Ru metal, from the density at the nucleus by a straight line that is fitted to the measured shifts of 11 sites. Four of those are complex ions, which we calculated in salts of our own choice. We haven't compared this nucleus's calculated couplings with measured ones."], "structure": {"cell": {"a": 6.249, "b": 6.284, "c": 5.704, "beta": 90.06}, "sites": [["Ru", "4e", 0.1005, 0.2061, 0.491], ["Ru", "4e", 0.3521, 0.6985, 0.011], ["Ge", "4e", 0.3769, 0.0662, 0.1877], ["P", "4e", 0.1275, 0.5542, 0.3055]], "relaxed_in": "r²SCAN", "starting_structure": "a calculated one from the Alexandria database"}, "values": {"sites": {"Ru1": {"isomer_shift_mm_per_s": -0.5, "quadrupole_coupling_mm_per_s": 0.64, "Vzz_1e21_V_per_m2": 8.25, "asymmetry": 0.2, "Vzz_axis": "at 47° to its shortest bond (to P)"}, "Ru2": {"isomer_shift_mm_per_s": -0.5, "quadrupole_coupling_mm_per_s": 0.79, "Vzz_1e21_V_per_m2": 10.1, "asymmetry": 0.26, "Vzz_axis": "at 56° to its shortest bond (to P)"}}, "mean_isomer_shift_mm_per_s": -0.5}, "ground_state": {"method": "r²SCAN", "program": "dft", "energy_above_hull_meV_per_atom": 0, "magnetic_order": "none"}, "notes_on_the_results": {"notes": ["By Löwdin's projections, Ru1's d orbitals hold 7.43 electrons, and dxy + dx²−y² − (dxz + dyz)/2 − dz² is +0.08, with z along the axis of Vzz; Ru2's d orbitals hold 7.46 electrons, and dxy + dx²−y² − (dxz + dyz)/2 − dz² is +0.16, with z along the axis of Vzz. These counts move charge from anions to cations, so they compare only between sites with like neighbours, and to about 0.03 electron. A positive imbalance makes Vzz more positive, but uneven p orbitals, which aren't counted, often outweigh it."]}, "run_times": {"this_property": ["r²SCAN single point with electric field gradients, 2 runs (16 atoms): 17 s (384 k-points) and 24 s (784 k-points) on 16 vCPUs (AMD EPYC).", "r²SCAN single point (16 atoms, 384 k-points): 23 s on 16 vCPUs (AMD EPYC).", "Together these used 17 vCPU-minutes."]}}